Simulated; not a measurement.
{"formula": "Ba3AgFe2O9", "space_group": "P-3m1", "property": "electric field gradients and quadrupole couplings", "method": {"name": "r²SCAN+U (U = 2.5 eV on Fe)", "program": "dft", "known_error": "In our tests on 74 crystals, none a known magnet or with a U, 83 quadrupole couplings lay typically 10% from the measured ones, but small ones can be far off, and in four salts with nearly degenerate d orbitals Fe's Mössbauer splittings were mostly 1.6 to 3 times too large."}, "notes": ["The gradients are for atoms at rest. Vzz is the tensor's principal value of largest size. A coupling is the size of eQVzz/h, for the isotope's tabulated quadrupole moment Q (Stone, IAEA, INDC(NDS)-0833, 2021). A site's number counts its element's sites in the structure's order.", "The gradients are those of the magnetic state, whose order, uneven filling of the orbitals or slight distortion can give a site a gradient or an asymmetry that the structure's symmetry forbids. Where it makes a site's atoms differ, the largest is given. An NQR line leaves out the hyperfine field of that order, which would split it.", "The remaining notes are on the crystal's structure and ground state.", "r²SCAN+U can choose the wrong magnetic order, or give one to a crystal that really has none."], "caution": "The crystal's structure or ground state is in some doubt; see the notes after the results.", "structure": {"cell": {"a": 5.678, "c": 6.955}, "sites": [["Ag", "1a", 0, 0, 0], ["Ba", "1b", 0, 0, 0.5], ["Ba", "2d", "1/3", "2/3", 0.1671], ["Fe", "2d", "1/3", "2/3", 0.6636], ["O", "3f", 0.5, 0, 0.5], ["O", "6i", 0.1742, 0.8258, 0.82]], "relaxed_in": "r²SCAN+U (U = 2.5 eV on Fe)", "starting_structure": "a calculated one from the Alexandria database"}, "values": {"sites": {"Ag": {"Vzz_1e21_V_per_m2": -0.77, "asymmetry": 0.0}, "Ba1": {"Vzz_1e21_V_per_m2": 0.53, "asymmetry": 0.0, "isotope": "137Ba", "quadrupole_coupling_size_MHz": 3.01, "highest_NQR_line_MHz": 1.51}, "Ba2": {"Vzz_1e21_V_per_m2": 0.1, "asymmetry": 0.0, "isotope": "137Ba", "quadrupole_coupling_size_MHz": 0.592, "highest_NQR_line_MHz": 0.296}, "Fe": {"Vzz_1e21_V_per_m2": 0.51, "asymmetry": 0.0}, "O1": {"Vzz_1e21_V_per_m2": 14.3, "asymmetry": 0.04, "Vzz_axis": "towards a neighbouring Fe", "isotope": "17O", "quadrupole_coupling_size_MHz": 8.87, "highest_NQR_line_MHz": 2.66}, "O2": {"Vzz_1e21_V_per_m2": 18.0, "asymmetry": 0.01, "Vzz_axis": "along its bonds to Ag and Fe", "isotope": "17O", "quadrupole_coupling_size_MHz": 11.2, "highest_NQR_line_MHz": 3.35}}}, "ground_state": {"method": "r²SCAN+U", "program": "dft", "energy_above_hull_meV_per_atom": 80, "magnetic_order": "antiferromagnetic"}, "notes_on_the_results": {"notes": ["By Löwdin's projections, O1's p orbital along the axis of Vzz holds 1.45 electrons, and the two across it 1.75 each on average; O2's p orbital along the axis of Vzz holds 1.37 electrons, and the two across it 1.77 each on average. These counts move charge from anions to cations, so they compare only between sites with like neighbours, and to about 0.03 electron. In our tests such counts followed large changes of a gradient, but not always those of about 10%.", "At Ag, Ba1, Ba2 and Fe, a coarser mesh of k-points may change the gradient by up to a quarter, or by 0.04 × 10²¹ V/m² where it is small.", "The remaining notes are on the crystal's structure and ground state.", "The electrons with a U may settle in several states, and this is the lowest that a search found in this cell.", "The crystal comes out as a metal with its U, which suits insulators: a U favours moments, and an order of charges or orbitals that would open a gap can be missed."]}, "run_times": {"this_property": ["r²SCAN+U single point with electric field gradients, 2 runs (30 atoms, spin-polarised): 23 s (144 k-points) and 36 s (243 k-points) on 16 vCPUs (AMD EPYC).", "r²SCAN+U single point (30 atoms, 243 k-points, spin-polarised): 39 s on 16 vCPUs (AMD EPYC).", "Together these used 26 vCPU-minutes."]}}